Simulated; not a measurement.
{"formula": "SrFeRuO6", "space_group": "P312", "property": "surface energy and band edges", "of": {"face": "(1 0 -1 1)", "terminations": ["1.5 O (out of 2 O), with Ru at 0.50 Å beneath it as cut", "0.5 O (out of 2 O), with O at 1.25 Å beneath it as cut"]}, "method": {"name": "r²SCAN+U (U = 2.5 eV on Fe) on a slab", "program": "dft"}, "notes": ["The cut shares one plane's atoms unevenly between the two sides, and a face that ends in a whole plane can have very different values.", "The cut breaks 4.3 Fe–O (1.85 Å), 4.3 Ru–O (1.93 Å) and 4.3 Sr–O (2.51 Å) bonds per nm², for the two new faces together.", "The slab's two sides differ, so its energy and stress are their means, and any pair of numbers is in the order of the terminations.", "With a U, the d or f electrons at a face may have several states, and no other was sought.", "The slab is bare and stoichiometric. A learned potential (PET-OMat) chose its cut.", "The remaining notes are on the crystal's structure and ground state.", "r²SCAN+U can choose the wrong magnetic order, or give one to a crystal that really has none."], "caution": "Some of these results are doubtful; see the notes after them.", "values": {"mean_surface_energy_J_per_m2": null, "ionisation_energy_eV": null, "electron_affinity_eV": null}, "structure": {"cell": {"a": 5.055, "c": 5.324}, "sites": [["Sr", "1a", 0, 0, 0], ["Fe", "1d", "1/3", "2/3", 0.5], ["Ru", "1f", "2/3", "1/3", 0.5], ["O", "6l", 0.3749, -0.0121, 0.6965]], "relaxed_in": "r²SCAN+U (U = 2.5 eV on Fe)", "starting_structure": "a calculated one from the Alexandria database", "slab": {"atoms": 108, "thickness_A": 20.3, "surface_cell": {"a": 5.06, "b": 13.79, "gamma": 90.0}}}, "ground_state": {"method": "r²SCAN+U", "program": "dft", "energy_above_hull_meV_per_atom": 74, "magnetic_order": "antiferromagnetic"}, "notes_on_the_results": {"notes": ["As cut, the slab has an electric field inside, from a polar cut or from charge that passes between its sides, and it wasn't relaxed. Another termination of this face needn't have one. Such a field tilts a slab's levels, and makes its energy depend on its thickness. So its figures are unreliable, and none is given as a value.", "The remaining notes are on the crystal's structure and ground state.", "The crystal has moments on Ru, which has no U, and in our tests on such compounds the gap in r²SCAN+U was typically a third of HSE06's.", "The ground state leaves out spin–orbit coupling, which is strong on Ru, and can change or remove the moments, and with them the order and any gap."], "on_the_method": {"known_error": "None applies, since it gives no value."}}, "run_times": {"this_property": ["The learned potential PET-OMat, first guess at the structure, which DFT may not use (18 atoms): 9 s on 4 vCPUs (AMD EPYC).", "The learned potential PET-OMat, screening and relaxations of candidate slabs, 4 runs: from 98 s (at most 96 atoms, 1 face) to 7.0 min (at most 200 atoms, 5 faces) on 16 vCPUs (AMD EPYC), summing to 18 min.", "r²SCAN+U relaxation in a fixed cell, 7 runs (spin-polarised, cell with vacuum): from 4.0 min (72 atoms, 10 k-points, 10 steps) to 15 min (108 atoms, 24 k-points, 7 steps) on 16 vCPUs (AMD EPYC), summing to 60 min.", "r²SCAN+U single point, 16 runs (spin-polarised): from 25 s (18 atoms, 168 k-points) to 31 min (108 atoms, 44 k-points, cell with vacuum) on 16 vCPUs (AMD EPYC), summing to 95 min.", "r²SCAN+U single point with band energies, 3 runs (spin-polarised, cell with vacuum): from 8.1 min (126 atoms, 12 k-points, bands at 14 k-points) to 18 min (108 atoms, 44 k-points, bands at 22 k-points) on 16 vCPUs (AMD EPYC), summing to 42 min.", "r²SCAN+U single point with band energies, 2 runs (18 atoms, bands at 1 k-point, spin-polarised): 11 s (32 k-points) and 20 s (108 k-points) on 4 vCPUs (AMD EPYC).", "HSE06 single point with band energies (18 atoms, 32 k-points, bands at 2 k-points, spin-polarised): 63 s on 16 vCPUs (AMD EPYC).", "HSE06 single point, 3 runs (spin-polarised, cell with vacuum): from 7.2 min (90 atoms, 4 k-points) to 19 min (108 atoms, 4 k-points) on 16 vCPUs, summing to 41 min.", "Together these used 69 vCPU-hours.", "These runs were for 4 cuts of its faces together."]}}